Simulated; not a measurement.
{"formula": "Th3Si2", "space_group": "P4/mbm", "property": "relaxed structure and ground state", "method": {"name": "RPBE", "program": "dft", "in_general": "The crystal is relaxed with density functional theory in a plane-wave PAW code, using RPBE, a GGA functional, with spin. DFT starts from a learned potential's guess (PET-MAD or PET-OMat) where that lies near the starting structure, and from the starting structure too where the guess goes far. A few collinear magnetic orders are tried wherever a moment survives, and the relaxation keeps the starting symmetry unless such an order lowers it. All this is at 0 K, for perfectly ordered crystals, without zero-point energy, spin–orbit coupling, a Hubbard U or long-range dispersion forces."}, "notes": ["Thorium has no stable isotope, so this crystal is radioactive."], "structure": {"cell": {"a": 7.886, "c": 4.187}, "sites": [["Th", "2a", 0, 0, 0], ["Th", "4h", 0.1803, 0.6803, 0.5], ["Si", "4g", 0.3868, 0.8868, 0]], "relaxed_in": "RPBE", "starting_structure": "a calculated one from the Materials Project", "before_relaxation": {"space_group": "P4/mbm", "cell": {"a": 7.867, "c": 4.156}, "sites": [["Th", "2a", 0, 0, 0], ["Th", "4h", 0.1811, 0.6811, 0.5], ["Si", "4g", 0.3875, 0.8875, 0]]}}, "values": {"volume_Å3_per_atom": 26.04, "density_g_per_cm3": 9.6, "formation_energy_eV_per_atom": -0.65, "band_gap_eV": 0.0, "magnetic_order": "none"}, "notes_on_the_results": {"notes": ["Relaxed Th₃Si₂: space group P4/mbm, 10 atoms in the primitive cell, 26.04 Å³ per atom, 9.60 g/cm³", "Neighbours: Th1 has 4 Si at 3.18 Å and 8 Th at 3.57 Å. Th2 has 6 Si (2 at 3.11 and 4 at 3.17 Å) and 4 Th at 3.57 Å. Si has 1 Si at 2.52 Å and 8 Th (2 at 3.11, 4 at 3.17 and 2 at 3.18 Å).", "Formation energy: −0.650 eV per atom, from fcc Th (space group Fm-3m) and Si (space group Fd-3m).", "Magnetism: no moments. No lower state came from starting with parallel or opposed spins.", "Band gap (RPBE): none, so it is a metal. The density of states at the Fermi level, averaged over about 0.1 eV, is 0.92 per eV per atom."]}, "run_times": {"this_calculation": ["The learned potential PET-MAD, first guess at the structure, which DFT may not use (10 atoms): 13 s on 4 vCPUs (AMD EPYC).", "RPBE single point, 10 runs: from 6 s (10 atoms, 192 k-points, light settings) to 35 s (20 atoms, 96 k-points, spin-polarised, light settings) on 4 vCPUs, summing to 2.4 min.", "RPBE single point (20 atoms, 80 k-points, spin-polarised, light settings): 62 s on 16 vCPUs (Intel Xeon).", "RPBE relaxation (10 atoms, 160 k-points, 5 steps): 11 s on 4 vCPUs (AMD EPYC).", "RPBE single point with band energies (10 atoms, 180 k-points, bands at 108 k-points): 16 s on 4 vCPUs (AMD EPYC).", "Together these used 29 vCPU-minutes."]}}